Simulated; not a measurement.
{"material": "amorphous Sc₂O₃", "defect": "Ge in place of Sc", "method": "These results are calculated by density functional theory, in the hybrid HSE06 unless a key names another functional. The film is modelled by 6 periodic cells, with no surface, which were chosen from 11 for a low energy and a wide gap. First the learned potential PET-MAD-S 1.6 quenched them from the melt at about 300 K/ps, with springs to keep hot anions from pairing. r²SCAN then aged each by keeping whichever of over 100 local disturbances lowered it, and r²SCAN+rVV10 relaxed it to zero stress. Plain r²SCAN then relaxed its atoms once more. Each site is a random Sc atom of a cell. The film only relaxes about the defect, and isn't melted or annealed with it, so an impurity that was there during growth may be bonded otherwise. Our plane-wave PAW DFT code relaxed each charge at fixed volume and spin, first in r²SCAN (500 eV) from distorted starts and from the neighbouring charges' structures, and then in HSE06 (450 eV) from the best of those, at Γ. Spin–orbit coupling and zero-point motion are left out. Charged cells have Kumagai and Oba's correction, and vertical levels that of Gake et al., both in our own code, with the film's dielectric constants from perturbation theory in r²SCAN, at Γ in one to three of its cells.", "known_error": "In our tests, mostly on vacancies, H and main-group guests in oxides and nitrides, a site's thermodynamic level in HSE06 moved by 0.05 eV in VASP at the same structures (root mean square), by 0.2 in a cell four times as large, and by 0.2 with 60% more starts, which moved a mean of six sites by 0.1. Most hardly moved, and a few by 1 eV or more. Those starts moved HSE06's vertical levels by 0.4 eV, and formation energies in both HSE06 and r²SCAN by 0.2, apart from two sites in Si₃N₄. Where we compared them, HSE06's gaps of such cells lay from about 1.5 eV under measured ones (SiO₂ and AlN) to about 1 over (Nb₂O₅), so whether a level near an edge is in a real film's gap isn't settled.", "check_against_measurements": "In HSE06, eleven vertical levels in amorphous oxides were 0.9 eV from measured absorption, photoemission and detrapping energies (root mean square), which misses our bar of 0.6, though an absorption also has the attraction that these leave out. The error in a change was 1.2 eV, against 2.1 for predicting none. HSE06's thermodynamic levels in two silicate glasses failed against redox potentials in melts: under 80% of pairs were in order, and changes were worse than predicting none. A melt compensates each charge and these cells don't, and the errors follow the defect's charge, by about 1 eV for each unit.", "definitions": "A level is the Fermi level at which two relaxed charges are equal in energy, whatever barrier lies between them. A vertical level keeps the atoms of its first charge, and has no attraction between electron and hole. Each method's edges are its own highest filled and lowest empty levels of the same cell with nothing added. They can be tail states, and they and the film's own traps can lie on the miscoordinated atoms that a fast quench leaves. U is the level at which a charge gains an electron less that at which it loses one. It is given only at sites where every carrier is on or beside the defect, and the spin on the Ge changes in both steps with no bond between anions made or broken, so its mean needn't be the difference of the mean levels. A carrier counts as spread if under about half of it lies in a sphere of 15 atoms' volume. So small a cell can't hold a shallow, hydrogen-like state. A state with no unpaired electron is spin-restricted. Each method has its own state of each charge, which is the lowest that it found, except that one with a spread carrier has to be 0.7 eV lower to count, and one with a carrier trapped elsewhere 0.5 eV. Charges that weren't tried can be lower, as the film itself can trap further carriers. A bond is any contact within 0.45 Å of the covalent radii's sum that no third atom bridges at over 80°. Formation energies have the Fermi level at the method's own valence edge, and exchange atoms with Ge and hcp Sc. They leave out what the glass itself gained, where undoing the defect shows a gain. If the Ge held all the change, its formal valence would be the charge plus 3. An atom's spin or share is that in its Voronoi cell.", "charges_tried": ["+1", "0", "−1"], "site": "3 of 6", "place_angstrom": [7.56, 8.52, 9.39], "bonds_of_the_Sc_that_was_there_in_r2scan": "O at 2.05, O at 2.06, O at 2.08, O at 2.10, O at 2.18, O at 2.20 Å", "the_host_cells_atoms_by_number_of_bonds_in_r2scan": {"O": {"3": 7, "4": 50, "5": 6}, "Sc": {"5": 7, "6": 29, "7": 6}}, "structure_before_relaxing_made_from_the_r2scan_host": {"lattice_angstrom": [[10.972, 0.239, -0.041], [0.236, 10.695, 0.01], [-0.048, 0.009, 10.808]], "positions_angstrom": {"O1": [4.18, 3.76, 8.28], "O2": [5.96, 6.38, 5.42], "O3": [0.23, 6.99, 4.33], "O4": [0.62, 2.57, 6.99], "O5": [9.85, 4.39, 8.11], "O6": [0.27, 7.98, 7.55], "O7": [0.22, 4.17, 4.36], "O8": [7.71, 6.17, 3.17], "O9": [1.71, 3.65, 9.35], "O10": [9.76, 1.34, 1.84], "O11": [8.09, -0.69, 7.94], "O12": [7.61, 0.47, 4.57], "O13": [7.88, 9.4, 2.67], "O14": [1.5, 1.31, 2.19], "O15": [1.94, 10.64, 6.9], "O16": [4.22, 0.92, 4.02], "O17": [9.3, 4.05, 2.15], "O18": [-0.25, 9.26, 2.39], "O19": [7.07, 4.14, 0.46], "O20": [6.58, 1.28, 6.84], "O21": [6.93, 5.18, 7.94], "O22": [2.82, 6.62, 3.83], "O23": [0.93, 1.33, 10.35], "O24": [1.37, 5.54, 7.01], "O25": [4.03, 7.01, 0.28], "O26": [11.72, 9.63, -0.66], "O27": [4.0, 6.42, 8.24], "O28": [6.54, 8.11, 7.61], "O29": [1.69, 6.77, 1.56], "O30": [8.19, 8.28, 5.46], "O31": [10.54, 9.99, 5.22], "O32": [5.22, 7.27, 2.76], "O33": [5.82, 3.65, 5.78], "O34": [2.28, 9.43, 1.46], "O35": [6.67, 1.41, 1.3], "O36": [9.64, 6.09, 6.08], "O37": [5.17, 10.01, 1.73], "O38": [3.79, 4.3, 0.58], "O39": [10.69, 11.37, 8.3], "O40": [10.3, 1.82, 4.45], "O41": [3.21, 4.38, 5.56], "O42": [4.7, 4.45, 3.07], "O43": [3.5, 8.24, 6.4], "O44": [3.96, 1.74, 12.04], "O45": [5.71, 9.26, 9.97], "O46": [1.3, 6.37, 9.72], "O47": [8.92, 2.56, 9.82], "O48": [8.96, 7.36, 8.43], "O49": [3.56, 0.89, 9.41], "O50": [3.49, 1.9, 6.35], "O51": [9.5, 5.49, 10.38], "O52": [1.06, 3.85, 1.47], "O53": [8.34, 4.19, 4.85], "O54": [7.43, 7.45, 0.47], "O55": [6.28, 1.52, 9.4], "O56": [2.64, -1.31, 4.02], "O57": [9.92, 6.72, 1.88], "O58": [9.0, 9.52, 10.46], "O59": [2.86, 8.79, 9.02], "O60": [5.72, 9.3, 4.69], "O61": [5.0, 10.31, 7.2], "O62": [8.97, 2.26, 6.78], "O63": [6.28, 2.6, 3.51], "Sc64": [11.25, 5.75, 11.49], "Sc65": [3.24, 5.11, 9.64], "Sc66": [3.38, 10.79, 2.51], "Sc67": [5.12, 5.11, 7.04], "Sc68": [10.87, 2.71, 8.92], "Sc69": [2.15, 8.03, 10.79], "Sc70": [1.43, 8.18, 3.07], "Sc71": [5.54, 8.17, 0.94], "Sc72": [7.47, 2.34, 5.36], "Sc73": [6.38, 11.13, 3.12], "Sc74": [3.35, -0.17, 5.74], "Sc75": [2.03, 10.66, 8.92], "Sc76": [9.13, 8.59, 1.39], "Sc77": [4.24, 7.82, 4.6], "Sc78": [8.17, 4.42, 9.31], "Sc79": [-0.04, 2.64, 2.84], "Sc80": [10.2, 9.48, 8.8], "Sc81": [10.64, 6.22, 8.31], "Sc82": [-0.76, 7.9, 5.8], "Sc83": [5.21, 0.51, -0.06], "Sc84": [6.48, 4.84, 4.14], "Sc85": [4.33, 2.88, 4.68], "Sc86": [2.22, 7.37, 7.64], "Sc87": [1.61, 5.48, 4.97], "Sc88": [9.98, 3.91, 6.11], "Sc89": [9.64, 5.66, 3.78], "Sc90": [8.02, 1.26, 8.33], "Sc91": [7.74, 6.69, 6.81], "Sc92": [9.41, 0.14, 3.63], "Sc93": [11.11, 11.64, 6.27], "Sc94": [8.35, 2.48, 0.98], "Sc95": [6.69, -0.76, 6.32], "Sc96": [8.23, 5.66, 1.2], "Sc97": [5.38, 3.2, 1.54], "Sc98": [2.4, 3.46, 7.21], "Sc99": [3.68, 5.93, 2.04], "Sc100": [4.72, 8.59, 8.21], "Sc101": [2.25, 2.61, 11.27], "Sc102": [7.01, 8.0, 3.85], "Sc103": [4.85, 1.64, 7.94], "Sc104": [0.61, 10.67, 1.03], "Ge105": [7.56, 8.52, 9.39]}}, "gap_in_hse06_ev": 5.31, "gap_in_r2scan_ev": 3.99, "levels": [{"charges": "+1/0", "above_valence_edge_in_hse06_ev": 4.23, "below_conduction_edge_in_hse06_ev": 1.08, "above_valence_edge_in_r2scan_ev": 3.35}, {"charges": "0/−1", "above_valence_edge_in_hse06_ev": 2.81, "below_conduction_edge_in_hse06_ev": 2.5, "above_valence_edge_in_r2scan_ev": 1.87}, {"charges": "+1/−1", "above_valence_edge_in_hse06_ev": 3.52, "below_conduction_edge_in_hse06_ev": 1.79, "above_valence_edge_in_r2scan_ev": 2.61}], "vertical_levels": [{"from_charge": "0", "to_charge": "+1", "above_valence_edge_in_hse06_ev": 2.18, "below_conduction_edge_in_hse06_ev": 3.13}, {"from_charge": "0", "to_charge": "−1", "above_valence_edge_in_hse06_ev": 4.81, "below_conduction_edge_in_hse06_ev": 0.5}, {"from_charge": "−1", "to_charge": "0", "above_valence_edge_in_hse06_ev": 1.13, "below_conduction_edge_in_hse06_ev": 4.18}], "u_by_charge_in_hse06_ev": {"0": -1.42}, "states_in_hse06": [{"charge": "+1", "unpaired_electrons": 0, "lowest_of_the_charges_tried_at_fermi_levels": "below 3.52 eV", "formation_energy_in_r2scan_ev": 3.42, "correction_included_in_hse06_ev": 0.03, "bonds_of_the_added_Ge": "O at 1.78, O at 1.83, O at 1.83, O at 1.89, O at 1.94 Å", "other_minima": [{"uncorrected_energy_over_this_in_hse06_ev": 0.11, "unpaired_electrons": 0}], "unpaired_electrons_tried_in_either_method": [0], "starts": {"HSE06": 3, "r²SCAN": 9}, "largest_force_ev_per_angstrom": 0.008, "relaxed_positions_of_atoms_that_moved_over_0.15_angstrom": {"O11": [8.25, -0.62, 7.59], "O13": [8.02, 9.37, 2.54], "O23": [1.02, 1.2, 10.35], "O26": [11.1, 9.23, -0.2], "O28": [6.56, 8.05, 7.89], "O36": [9.63, 6.14, 6.34], "O39": [10.81, 11.28, 8.35], "O41": [3.05, 4.25, 5.42], "O48": [8.86, 7.47, 8.62], "O49": [3.66, 0.8, 9.31], "O54": [7.21, 7.28, 0.17], "O57": [9.82, 6.82, 1.79], "O58": [8.48, 9.53, 10.24], "O59": [2.68, 8.83, 9.05], "Sc69": [1.99, 7.99, 10.82], "Sc75": [2.11, 10.75, 8.79], "Sc76": [9.42, 8.73, 1.2], "Sc80": [10.04, 9.42, 8.81], "Sc95": [6.75, -0.69, 6.2], "Sc102": [7.09, 8.06, 3.72], "Ge105": [7.41, 8.32, 9.49]}}, {"charge": "0", "unpaired_electrons": 1, "carriers": "on or beside the defect", "formation_energy_in_r2scan_ev": 6.77, "bonds_of_the_added_Ge": "O at 1.91, O at 1.93, O at 1.94, O at 1.96, O at 2.06 Å", "atoms_with_most_spin": [{"atom": "Ge105", "spin": 0.45}, {"atom": "O45", "spin": 0.13, "from_the_added_atom_angstrom": 2.1, "bonds": "Ge at 2.06, Sc at 2.12, Sc at 2.13, Sc at 2.19 Å"}], "other_minima": [{"uncorrected_energy_over_this_in_hse06_ev": 0.15, "unpaired_electrons": 1}], "unpaired_electrons_tried_in_either_method": [1], "starts": {"HSE06": 2, "r²SCAN": 17}, "largest_force_ev_per_angstrom": 0.028, "relaxed_positions_of_atoms_that_moved_over_0.15_angstrom": {"O8": [7.69, 6.08, 3.29], "O13": [8.06, 9.62, 2.69], "O30": [8.19, 8.19, 5.28], "O41": [3.06, 4.24, 5.45], "O45": [5.85, 9.26, 9.88], "O48": [8.99, 7.48, 8.2], "O51": [9.41, 5.63, 10.41], "O54": [7.38, 7.55, 1.17], "O58": [8.9, 9.25, 10.33], "O60": [5.81, 9.25, 4.56], "Sc91": [7.72, 6.65, 6.63], "Sc102": [7.07, 8.04, 3.52], "Ge105": [7.61, 8.51, 9.1]}}, {"charge": "−1", "unpaired_electrons": 0, "carriers": "on or beside the defect", "lowest_of_the_charges_tried_at_fermi_levels": "above 3.52 eV", "formation_energy_in_r2scan_ev": 8.65, "correction_included_in_hse06_ev": 0.1, "bonds_of_the_added_Ge": "O at 1.88, O at 1.91, O at 1.98 Å", "other_minima": [{"uncorrected_energy_over_this_in_hse06_ev": 0.35, "unpaired_electrons": 0}], "unpaired_electrons_tried_in_either_method": [0, 2], "starts": {"HSE06": 2, "r²SCAN": 31}, "largest_force_ev_per_angstrom": 0.033, "relaxed_positions_of_atoms_that_moved_over_0.15_angstrom": {"O2": [5.84, 6.31, 5.49], "O8": [7.67, 6.07, 3.29], "O11": [8.46, -0.61, 7.39], "O13": [8.13, 9.7, 2.59], "O26": [11.14, 9.26, -0.26], "O30": [8.22, 8.15, 5.2], "O39": [10.79, 11.29, 8.4], "O41": [2.99, 4.18, 5.4], "O45": [5.49, 9.28, 9.96], "O48": [8.99, 7.36, 8.24], "O51": [9.41, 5.61, 10.42], "O53": [8.28, 4.23, 4.98], "O54": [7.39, 7.64, 1.28], "O58": [8.47, 9.17, 10.09], "O59": [2.71, 8.84, 9.02], "O60": [5.86, 9.23, 4.52], "Sc75": [2.09, 10.74, 8.8], "Sc76": [9.24, 8.72, 1.19], "Sc80": [10.03, 9.34, 8.77], "Sc91": [7.74, 6.65, 6.58], "Sc95": [6.78, -0.79, 6.18], "Sc102": [7.11, 8.08, 3.4], "Ge105": [7.48, 7.75, 9.34]}}]}